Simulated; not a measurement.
{"formula": "RbSrAs", "space_group": "P4/nmm", "property": "Bader charges", "method": {"name": "r²SCAN+rVV10, with Bader's analysis of the density", "program": "our DFT code", "known_error": "In our tests on over 100 crystals, our DFT code's and VASP's mean charges of an element differed by 0.01 e in the median, and by about 0.3 e at most, in perchlorates, where our DFT code's match a calculation with all the electrons."}, "notes": ["A Bader charge is not an oxidation state: in a salt it's usually smaller, and in an alloy it also counts how the atoms share the space.", "Our own script averages the atoms' charges, and gives any maximum of the density on a bond between two like atoms of a non-metal or metalloid to those atoms.", "The remaining notes are on the crystal's structure and ground state.", "The gap in r²SCAN+rVV10 is typically 20 to 30% too narrow, by our tests."], "caution": "The crystal's structure or ground state is in some doubt; see the notes after the results.", "structure": {"origin_choice": 2, "cell": {"a": 5.409, "c": 7.957}, "sites": [["Rb", "2c", 0.25, 0.25, 0.3802], ["Sr", "2a", 0.75, 0.25, 0], ["As", "2c", 0.25, 0.25, 0.8077]], "relaxed_in": "r²SCAN+rVV10", "starting_structure": "a calculated one, made by putting other elements into a structure from the Materials Project or the Crystallography Open Database and relaxing it with the learned potential PET-OMat"}, "values": {"mean_charges_e": {"Rb": 0.73, "Sr": 1.34, "As": -2.07}, "mean_basin_volumes_Å3": {"Rb": 35.0, "Sr": 22.4, "As": 58.6}}, "ground_state": {"method": "r²SCAN+rVV10", "program": "our DFT code", "energy_above_hull_meV_per_atom": 26, "magnetic_order": "none"}, "notes_on_the_results": {"notes": ["The remaining notes are on the crystal's structure and ground state.", "The crystal lies 26 meV per atom above another structure of this formula, one from OQMD in space group Pnma."]}, "run_times": {"this_property": ["Our DFT code, r²SCAN+rVV10 single point with Bader charges (6 atoms, 150 k-points): 23 s on 4 vCPUs (Intel Xeon)."]}}